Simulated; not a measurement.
{"formula": "Ti2Ga", "space_group": "P6_3/mmc", "property": "phonon-limited electrical resistivity", "method": {"name": "An attempt at harmonic phonons and their coupling to each spin's electrons by linear response in PBEsol, without spin–orbit coupling", "program": "dft", "known_error": "It leaves out magnons and disorder of the spins, and in our tests it gave 0.24 to 0.79 times the measured resistivities of seven magnets that are ordered at 300 K, and Fe's current a polarisation of 21%, against 77% measured in a film (arXiv:2412.20531)."}, "notes": ["It's in PBEsol since the DFT code's linear response in r²SCAN doesn't take magnets.", "The remaining notes are on the crystal's structure and ground state.", "r²SCAN can give a metal moments that are too large, or that the real one lacks, and can choose the wrong order."], "caution": "The crystal's structure or ground state is in some doubt; see the notes after the results.", "values": {"resistivity_300K_microohm_cm": null}, "structure": {"cell": {"a": 4.519, "c": 5.467}, "sites": [["Ti", "2a", 0, 0, 0], ["Ti", "2c", "1/3", "2/3", 0.25], ["Ga", "2d", "1/3", "2/3", 0.75]], "relaxed_in": "r²SCAN", "starting_structure": "a measured one from the Crystallography Open Database"}, "ground_state": {"method": "r²SCAN", "program": "dft", "energy_above_hull_meV_per_atom": 0, "magnetic_order": "ferromagnetic"}, "notes_on_the_results": {"notes": ["No value is given. PBEsol loses its moments, so the response would be of another state than the ground state's. Either state may be the real one.", "The remaining notes are on the crystal's structure and ground state.", "In its magnetic order, a distortion shifts atoms by up to 0.06 Å, which is averaged out in the structure that is given."]}, "run_times": {"this_property": ["PBEsol single point, 3 runs (6 atoms): from 8 s (5×5×5 k-mesh, spin-polarised) to 16 s (1,089 k-points, spin-polarised) on 4 vCPUs (AMD EPYC), summing to 32 s.", "PBEsol relaxation (6 atoms, 448 k-points, 7 steps): 18 s on 4 vCPUs (AMD EPYC).", "Together these used 3.3 vCPU-minutes."]}}